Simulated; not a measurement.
{"title": "First ligand exchange, on AlN(10-10), with one OH on each top Al and one H on each top N: SiMe₃(NMe₂) binds at O–H and loses NMe₂ as HNMe₂", "sort": "first ligand exchange", "process": "Steps of this sort occur in an inhibitor's adsorption for area-selective deposition. These molecules and this surface are one of many combinations that were calculated for comparison, and need not be a working process.", "equation": "O–H* + SiMe₃(NMe₂) → O–SiMe₃* + HNMe₂", "notation": "A star marks what is bound to the surface. Me is methyl and NMe₂ is dimethylamido.", "surface": "AlN(10-10), with one OH on each top Al and one H on each top N", "molecules": ["SiMe₃(NMe₂), (dimethylamino)trimethylsilane (DMATMS)", "HNMe₂, dimethylamine"], "series": [{"series": "on several surfaces: SiMe₃(NMe₂) binds at X–H and loses NMe₂ as HNMe₂", "what_changes": "the surface", "here": "AlN(10-10), with one OH on each top Al and one H on each top N"}], "method": {"slab": "The slab was cut from the bulk crystal, with 4 bilayers and the same ending on its back. That and the lowest 2 bilayers are held. The best arrangements from annealing with the learned potential PET-MAD-S were at most 0.01 eV lower in DFT. The cell has r²SCAN+rVV10's own lattice constants. For this record DFT relaxed all but the 66 held atoms of the slab's 132 (Al₄₈N₄₈H₂₄O₁₂), in a periodic cell of 10.56 by 9.95 Å at 118° (0.93 nm²) that is 30 Å high.", "dft": "Plane-wave PAW DFT in our DFT code, with a cutoff of 540 eV (around which the plane waves fade out), the Γ point alone, Gaussian smearing of 0.01 eV and a dipole correction. Each gas is one molecule in a box, at the same cutoff. Structures were converged on r²SCAN+rVV10's own forces, to 0.03 eV/Å unless a doubt says otherwise, by our optimiser, in which a learned potential only chooses the next point. Each energy is then a single point with a search for lower electronic states, magnetic ones included. The values in HSE06-D3(BJ), rev-vdW-DF2, RPBE and ωB97M-V are such single points on r²SCAN+rVV10's structures, and not those methods' own minima or saddles. RPBE has no dispersion term, so can put a state that dispersion binds, as it does a large adsorbed molecule, far too high.", "search": "Paths were searched with the potential PET-MAD (PET-MAD-S 1.6, learned from r²SCAN without spin), with D3(BJ) added. From 3 choices of reacting atoms it relaxed 201 poses with the bonds half made, tried to climb from 25 of them to saddles, and drove the bonds from 20 other starts, and found 45 paths, repeats included. The choices were of these sorts: at an OH bonded to one Al, with that group's own hydrogen; at an OH bonded to one Al, with the proton of a neighbour, an OH bonded to one Al. A second learned potential made 146 further searches for saddles and relaxed 200 poses of the adsorbed gas. The path that is given began as the second potential's proposal. 10 of the lowest paths were then tried in DFT. The record gives one that runs downhill from the gas if there is one, and otherwise the lowest, preferring those without side reactions. Each saddle has a negative curvature in DFT, and was followed down on both sides. A lower path, or another reaction altogether, may exist. Any barrier between the gas and the path's start wasn't searched for in DFT.", "zero_point_terms": "They are harmonic, from the vibrations of 10 atoms at and around the reacting bonds, with all the others held. Each is for r²SCAN+rVV10's own states, and needn't suit a method whose value is between others. None is given for a value whose free molecule isn't wholly among those atoms.", "warnings": "The optimiser's points go through the program's interface for dynamics, which can warn of a trajectory's energy whenever the search jumps to an unrelated structure. A real change of electronic state at a given structure shows against its single point, and is then listed as a doubt."}, "known_errors": ["This sort of step missed our check against measurements. Against 4 measured apparent activation energies, of silanes with silica's OH and of water with Al–CH₃, with zero-point terms added, r²SCAN+rVV10 was off by 0.27 eV on average (31% of their mean size), and too low in 2. On the same structures the error was 0.26 eV (30%) in HSE06-D3(BJ), 0.28 eV (33%) in rev-vdW-DF2, 0.48 eV (56%) in RPBE. Of 5 differences over 0.3 eV between those cases, r²SCAN+rVV10 had the right sign in 3, and was off by 0.45 eV (55%) on average. One reference was measured in supercritical CO₂, and one is our slope through two measured rates. No barrier of a metal precursor, or on a nitride, was checked. As a rough test of energies, one molecule's ligand exchanges in r²SCAN+rVV10 released this share of a whole cycle's measured heat, which includes the film's condensation: 72% for Al₂O₃.", "In 97 random steps of this kind, searched with one potential, a second search with twice the tries found a path more than 0.1 eV lower, or one with no barrier, in 16, where barriers averaged 0.9 eV. Three slower ones hadn't ended, and neither search can find a mechanism that wasn't among its routes.", "On our structures, mostly of non-metals, VASP's single points repeated 133 of r²SCAN+rVV10's barriers to 0.008 eV on average (1% of their mean size), and 159 reaction energies to 0.012 eV (1%). A finer k-mesh moved such values by under 0.01 eV on average (under 1%), and by 0.17 eV at most.", "Energies are electronic ones, extrapolated to no smearing, with no zero-point, thermal or entropy terms and no spin–orbit coupling. They hold for this slab and coverage, and the slab's size wasn't varied for this case."], "reacting_bonds": {"site_and_mechanism": "at an OH bonded to one Al, with that group's own hydrogen", "bonds_to_form": ["H98–N147", "Si133–O97"], "bonds_to_break": ["O97–H98"], "bonds_free_to_break_or_stay": ["Si133–N147"]}, "outcome": "One saddle was found on the path.", "values": [{"quantity": "barrier", "definition": "The energy of the saddle less that of the adsorbed complex. The path itself starts 0.05 eV above the latter, and no barrier between those two was calculated.", "eV": {"r²SCAN+rVV10": 0.97, "HSE06-D3(BJ)": 1.04, "rev-vdW-DF2": 0.93, "RPBE": 1.23, "ωB97M-V": 0.96}, "agreement": "The slab's 4 methods with dispersion span 0.11 eV, or 11% of r²SCAN+rVV10's value.", "zero_point_term_to_add_eV": {"r²SCAN+rVV10": 0.01}}, {"quantity": "saddle's energy from the gas", "definition": "The energy of the saddle less that of the reactants apart. It's negative where the saddle lies below the gas's level.", "eV": {"r²SCAN+rVV10": 0.22, "HSE06-D3(BJ)": 0.26, "rev-vdW-DF2": 0.27, "RPBE": 1.53, "ωB97M-V": 0.2}, "agreement": "The slab's 4 methods with dispersion agree on the sign, and span 0.07 eV, or 32% of r²SCAN+rVV10's value. RPBE, without dispersion, has the same sign as r²SCAN+rVV10."}, {"quantity": "reverse barrier", "definition": "The energy of the saddle less that of the path's end.", "eV": {"r²SCAN+rVV10": 1.47, "HSE06-D3(BJ)": 1.59, "rev-vdW-DF2": 1.33, "RPBE": 1.43, "ωB97M-V": 1.48}, "agreement": "The slab's 4 methods with dispersion span 0.26 eV, or 18% of r²SCAN+rVV10's value.", "zero_point_term_to_add_eV": {"r²SCAN+rVV10": -0.03}}, {"quantity": "largest rise", "definition": "Each method's own largest rise from one state to a later one, between the reactants and the products, among the states that it calculated. In r²SCAN+rVV10 it's from the adsorbed complex to the saddle.", "eV": {"r²SCAN+rVV10": 0.97, "HSE06-D3(BJ)": 1.04, "rev-vdW-DF2": 0.93, "RPBE": 1.53, "ωB97M-V": 0.96}, "agreement": "The slab's 4 methods with dispersion span 0.11 eV, or 11% of r²SCAN+rVV10's value.", "zero_point_term_to_add_eV": {"r²SCAN+rVV10": 0.01}}, {"quantity": "adsorption energy", "definition": "The energy of the adsorbed complex less that of the reactants apart. It's negative where the gas binds, before it reacts. Only places near the reacting sites were searched.", "eV": {"r²SCAN+rVV10": -0.75, "HSE06-D3(BJ)": -0.78, "rev-vdW-DF2": -0.66, "RPBE": 0.3, "ωB97M-V": -0.76}, "agreement": "The slab's 4 methods with dispersion agree on the sign, and span 0.12 eV, or 16% of r²SCAN+rVV10's value. RPBE, without dispersion, has the opposite sign to r²SCAN+rVV10."}, {"quantity": "reaction energy", "definition": "The energy of the products apart less that of the reactants apart. It's negative where the step releases energy. The surface after was relaxed from this path's end, and may not be in its lowest form.", "eV": {"r²SCAN+rVV10": -0.94, "HSE06-D3(BJ)": -1.03, "rev-vdW-DF2": -0.83, "RPBE": -0.41, "ωB97M-V": -0.96}, "agreement": "The slab's 4 methods with dispersion agree on the sign, and span 0.20 eV, or 21% of r²SCAN+rVV10's value. RPBE, without dispersion, has the same sign as r²SCAN+rVV10."}, {"quantity": "reaction energy before anything leaves", "definition": "The energy of the path's end less that of the reactants apart.", "eV": {"r²SCAN+rVV10": -1.24, "HSE06-D3(BJ)": -1.33, "rev-vdW-DF2": -1.06, "RPBE": 0.1, "ωB97M-V": -1.28}, "agreement": "The slab's 4 methods with dispersion agree on the sign, and span 0.27 eV, or 22% of r²SCAN+rVV10's value. RPBE, without dispersion, has the opposite sign to r²SCAN+rVV10."}, {"quantity": "desorption energy of what leaves", "definition": "The energy of the products apart less that of the path's end. It includes the surface's relaxation afterwards, and no barrier to it was searched for.", "eV": {"r²SCAN+rVV10": 0.31, "HSE06-D3(BJ)": 0.3, "rev-vdW-DF2": 0.23, "RPBE": -0.51, "ωB97M-V": 0.32}, "agreement": "The slab's 4 methods with dispersion agree on the sign, and span 0.09 eV, or 29% of r²SCAN+rVV10's value. RPBE, without dispersion, has the opposite sign to r²SCAN+rVV10."}], "notes": ["Where two minima follow each other on the path, the saddle between them wasn't located. They can differ in conformation or in bonding.", "A separate search over sites and conformers found no product of this equation alone that lies more than 0.05 eV below this path's.", "No rate is given, since the barrier or the vibrations that were calculated don't support one."], "states": {"about": "All of these are r²SCAN+rVV10's, unless a key names another method. An atom's number is its place in the cell, and a bonded neighbour is any atom within about 1.3 times the sum of the covalent radii, which at a saddle can be a mere contact. Energies count from the surface before the step, with any arriving gas far away. An imaginary wavenumber is from DFT's curvature along a direction that the optimiser's model gave, so its size is a lower limit. Stiff vibrations are the harmonic ones above 1300 cm⁻¹, of the atoms around the reacting bonds alone. A slab's gap and edges are those of the whole thin slab at its k-points, surface states and underside included, so they aren't the material's own. Where a molecule has no bound empty level, its LUMO is a state of its box. The dipole is the whole cell's, and is positive where its positive end is on top.", "in_order": [{"state": "the surface before the step", "is": "a minimum", "lengths_Å": {"O97–H98": 0.96}, "stiff_vibrations_per_cm": [3788], "bonded_neighbours_Å": {"O97": "H98 0.96, Al85 1.73", "H98": "O97 0.96"}, "bader_charges_e": {"O97": -1.45, "H98": 0.6}, "gap_eV": {"r²SCAN+rVV10": 5.09, "HSE06-D3(BJ)": 5.85}, "band_edges_from_the_vacuum_eV": {"r²SCAN+rVV10": {"highest_filled": -6.92, "lowest_empty": -1.84}, "HSE06-D3(BJ)": {"highest_filled": -7.52, "lowest_empty": -1.67}}, "dipole_e_Å": 0.0}, {"state": "the arriving gas", "is": "a molecule of SiC₅H₁₅N", "lengths_Å": {"Si133–N147": 1.73}, "bonded_neighbours_Å": {"Si133": "N147 1.73, C138 1.87, C134 1.87, C142 1.88", "N147": "C148 1.45, C146 1.45, Si133 1.73"}, "bader_charges_e": {"Si133": 3.02, "N147": -1.51}, "homo_lumo_gap_eV": {"r²SCAN+rVV10": 4.76, "HSE06-D3(BJ)": 5.13}}, {"state": "the adsorbed complex", "is": "a minimum off the path, the lowest that was found with the gas whole, which may lie at another site", "energy_eV": -0.75, "lengths_Å": {"Si133–N147": 1.76, "N147–H102": 1.84, "Si133–H102": 2.75}, "stiff_vibrations_per_cm": [3735], "bonded_neighbours_Å": {"H102": "O101 0.99", "Si133": "N147 1.76, C134 1.87, C138 1.87, C142 1.87", "N147": "C146 1.46, C148 1.46, Si133 1.76"}, "bader_charges_e": {"H102": 0.62, "Si133": 3.0, "N147": -1.49, "sum over the atoms from the gas": 0.05}, "gap_eV": {"r²SCAN+rVV10": 3.96, "HSE06-D3(BJ)": 4.81}, "dipole_e_Å": 0.22}, {"state": "the path's start", "is": "a minimum", "energy_eV": -0.7, "lengths_Å": {"H98–N147": 1.88, "Si133–O97": 3.4, "O97–H98": 0.98, "Si133–N147": 1.76}}, {"state": "the saddle", "is": "a saddle", "energy_eV": 0.22, "lengths_Å": {"H98–N147": 1.05, "Si133–O97": 2.42, "O97–H98": 1.77, "Si133–N147": 1.87}, "angles_deg": {"O97–H98–N147": 125, "Si133–N147–H98": 98, "H98–O97–Si133": 63, "N147–Si133–O97": 71}, "imaginary_wavenumber_per_cm": 128, "stiff_vibrations_per_cm": [1518, 3012], "bonded_neighbours_Å": {"O97": "Al85 1.70", "H98": "N147 1.05", "Si133": "C142 1.87, C134 1.87, C138 1.90, N147 1.87", "N147": "H98 1.05, C146 1.48, C148 1.48, Si133 1.87"}, "bader_charges_e": {"O97": -1.58, "H98": 0.51, "Si133": 2.97, "N147": -1.36}, "gap_eV": {"r²SCAN+rVV10": 4.3, "HSE06-D3(BJ)": 5.13}, "dipole_e_Å": 0.5}, {"state": "intermediate 1", "is": "a minimum", "energy_eV": -0.27, "lengths_Å": {"H98–N147": 1.03, "Si133–O97": 1.76, "O97–H98": 2.21, "Si133–N147": 2.01}}, {"state": "the path's end", "is": "a minimum", "energy_eV": -1.24, "lengths_Å": {"H98–N147": 1.01, "Si133–O97": 1.65, "O97–H98": 3.28, "Si133–N147": 4.02}, "stiff_vibrations_per_cm": [1477, 3486], "bonded_neighbours_Å": {"O97": "Si133 1.65, Al85 1.72", "H98": "N147 1.01", "Si133": "O97 1.65, C138 1.86, C134 1.86, C142 1.88", "N147": "H98 1.01, C146 1.45, C148 1.45"}, "bader_charges_e": {"O97": -1.7, "H98": 0.37, "Si133": 3.05, "N147": -1.06}, "gap_eV": {"r²SCAN+rVV10": 3.29, "HSE06-D3(BJ)": 4.19}, "dipole_e_Å": -0.06}, {"state": "the surface after the step", "is": "a minimum", "lengths_Å": {"Si133–O97": 1.64}, "bonded_neighbours_Å": {"O97": "Si133 1.64, Al85 1.72", "Si133": "O97 1.64, C134 1.86, C138 1.87, C142 1.88"}, "bader_charges_e": {"O97": -1.7, "Si133": 3.06}, "gap_eV": {"r²SCAN+rVV10": 5.09, "HSE06-D3(BJ)": 5.87}, "band_edges_from_the_vacuum_eV": {"r²SCAN+rVV10": {"highest_filled": -6.8, "lowest_empty": -1.71}, "HSE06-D3(BJ)": {"highest_filled": -7.41, "lowest_empty": -1.53}}, "dipole_e_Å": 0.06}, {"state": "the leaving gas", "is": "a molecule of C₂H₇N", "lengths_Å": {"H98–N147": 1.01}, "stiff_vibrations_per_cm": [1477, 3517], "bonded_neighbours_Å": {"H98": "N147 1.01", "N147": "H98 1.01, C146 1.45, C148 1.45"}, "bader_charges_e": {"H98": 0.34, "N147": -1.03}, "homo_lumo_gap_eV": {"r²SCAN+rVV10": 5.15, "HSE06-D3(BJ)": 5.61}}]}, "structures": {"about": "Positions in Å of the reacting groups and the atoms that hold them, with the vacuum along +z. The slab is periodic in its plane, so two bonded atoms may be printed a cell apart. The minima and saddles are r²SCAN+rVV10's.", "the path's start": "Al85 -2.14 7.28 17.19; O97 -2.10 6.64 18.79; H98 -1.51 6.72 19.57; Si133 -1.95 5.32 21.91; C134 -2.16 3.82 20.82; H135 -1.31 3.14 20.88; H136 -3.06 3.26 21.12; H137 -2.28 4.11 19.78; C138 -1.49 4.77 23.64; H139 -2.29 4.16 24.08; H140 -1.33 5.62 24.31; H141 -0.58 4.16 23.65; C142 -3.50 6.35 21.98; H143 -3.51 7.02 22.84; H144 -4.38 5.71 22.06; H145 -3.62 6.96 21.08; C146 -0.42 7.60 21.85; N147 -0.68 6.31 21.20; C148 0.57 5.64 20.84; H149 -1.36 8.09 22.10; H150 0.14 8.24 21.16; H151 0.17 7.49 22.78; H152 1.17 5.37 21.72; H153 1.16 6.31 20.21; H154 0.36 4.73 20.28", "the saddle": "Al85 -2.14 7.25 17.27; O97 -1.95 6.63 18.85; H98 -0.62 7.22 19.86; Si133 -2.17 6.33 21.24; C134 -2.36 4.51 20.82; H135 -1.77 3.91 21.51; H136 -3.41 4.23 20.97; H137 -2.09 4.26 19.80; C138 -2.04 6.24 23.13; H139 -2.93 5.74 23.51; H140 -2.00 7.22 23.62; H141 -1.18 5.66 23.49; C142 -3.49 7.63 20.98; H143 -3.96 7.91 21.93; H144 -4.27 7.27 20.30; H145 -3.07 8.52 20.52; C146 -0.05 8.15 21.65; N147 -0.46 6.97 20.86; C148 0.59 5.92 20.87; H149 -0.84 8.89 21.62; H150 0.86 8.57 21.21; H151 0.13 7.85 22.68; H152 0.69 5.51 21.87; H153 1.53 6.36 20.55; H154 0.30 5.13 20.17", "the path's end": "Al85 -2.15 7.30 17.20; O97 -2.07 6.89 18.87; H98 0.89 6.45 20.22; Si133 -2.45 7.51 20.36; C134 -2.19 6.18 21.64; H135 -1.13 6.05 21.84; H136 -2.68 6.46 22.58; H137 -2.60 5.21 21.33; C138 -1.42 9.01 20.77; H139 -1.56 9.82 20.05; H140 -0.36 8.76 20.81; H141 -1.72 9.39 21.75; C142 -4.24 8.05 20.42; H143 -4.45 8.44 21.42; H144 -4.98 7.26 20.23; H145 -4.44 8.88 19.73; C146 2.64 6.63 21.23; N147 1.27 6.17 21.11; C148 1.15 4.74 21.33; H149 2.69 7.71 21.05; H150 3.34 6.13 20.53; H151 3.00 6.45 22.24; H152 1.30 4.51 22.39; H153 1.89 4.15 20.76; H154 0.15 4.40 21.05"}, "run_times": ["search for the step's paths with the learned potential PET-MAD and D3(BJ) (154 atoms): 4,179 s on 16 vCPUs (AMD EPYC).", "first guesses at the step's saddles with the learned potential PET-MAD and D3(BJ) (154 atoms): 635 s on 16 vCPUs (AMD EPYC).", "searches for saddles and their ends with a learned potential, and not DFT, 3 runs (154 atoms): 23 to 181 s each on one shared H100.", "turning groups about their bonds, with no energies: 6 s on 4 vCPUs (AMD EPYC).", "relaxations with a learned potential, and not DFT, 2 runs (144 to 154 atoms): 25 to 54 s each on one shared H100.", "checks of the proposed structures with the learned potential PET-MAD and D3(BJ), 2 runs (154 atoms): 58 to 417 s each on 8 vCPUs (AMD EPYC, Intel Xeon).", "r²SCAN+rVV10 relaxation in our DFT code, with the learned potential PET-MAD choosing the steps, 10 runs (132 to 154 atoms): 52 to 127 s each on 16 vCPUs (AMD EPYC, Intel Xeon).", "r²SCAN+rVV10 single point in our DFT code, with a search for lower electronic states, 14 runs (132 to 154 atoms): 38 to 85 s each on 16 vCPUs (AMD EPYC).", "r²SCAN+rVV10 relaxation of a molecule in our DFT code, with the learned potential PET-MAD choosing the steps, 3 runs (10 to 22 atoms): 17 to 37 s each on 8 vCPUs (AMD EPYC).", "r²SCAN+rVV10 single point of a molecule in our DFT code, with a search for lower electronic states, 3 runs (10 to 22 atoms): 19 to 52 s each on 8 vCPUs (AMD EPYC, Intel Xeon).", "r²SCAN+rVV10 search for saddles and their ends in our DFT code, with the learned potential PET-MAD choosing the steps, 2 runs (154 atoms): 401 to 1,513 s each on 16 vCPUs (AMD EPYC).", "search for the lowest product with the learned potential PET-MAD and D3(BJ) (154 atoms): 617 s on 16 vCPUs (AMD EPYC).", "rev-vdW-DF2 single point of a molecule in our DFT code, with a search for lower electronic states, 2 runs (10 to 22 atoms): 17 to 30 s each on 8 vCPUs (AMD EPYC).", "RPBE single point of a molecule in our DFT code, with a search for lower electronic states, 2 runs (10 to 22 atoms): 12 to 18 s each on 8 vCPUs (AMD EPYC).", "HSE06-D3(BJ) single point of a molecule in our DFT code, with a search for lower electronic states (22 atoms): 15 s on one H200.", "ωB97M-V single point of a molecule in our DFT code, with a search for lower electronic states (22 atoms): 19 s on one H200.", "HSE06-D3(BJ) single point of a molecule in our DFT code, with a search for lower electronic states (10 atoms): 20 s on 8 vCPUs (AMD EPYC).", "ωB97M-V single point of a molecule in our DFT code, with a search for lower electronic states (10 atoms): 58 s on 8 vCPUs (AMD EPYC).", "rev-vdW-DF2 single point in our DFT code, with a search for lower electronic states (132 atoms): 63 s on 16 vCPUs (AMD EPYC).", "RPBE single point in our DFT code, with a search for lower electronic states (132 atoms): 27 s on 16 vCPUs (AMD EPYC).", "HSE06-D3(BJ) single point in our DFT code, with a search for lower electronic states (132 atoms): 15 s on one H200.", "ωB97M-V single point in our DFT code, with a search for lower electronic states (132 atoms): 26 s on one H200.", "rev-vdW-DF2 single points on 4 structures in our DFT code, with a search for lower electronic states (154 atoms): 153 s on 16 vCPUs (AMD EPYC).", "RPBE single points on 4 structures in our DFT code, with a search for lower electronic states (154 atoms): 107 s on 16 vCPUs (AMD EPYC).", "HSE06-D3(BJ) single points on 4 structures in our DFT code, with a search for lower electronic states (154 atoms): 62 s on one H200.", "ωB97M-V single points on 4 structures in our DFT code, with a search for lower electronic states (154 atoms): 93 s on one H200.", "r²SCAN+rVV10 force constants by finite differences in our DFT code, 5 runs (132 to 154 atoms): 136 to 608 s each on 16 vCPUs (AMD EPYC).", "r²SCAN+rVV10 force constants by finite differences in our DFT code, 2 runs (10 to 22 atoms): 70 to 278 s each on 8 vCPUs (AMD EPYC)."]}